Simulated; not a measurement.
{"formula": "SrPtGe", "space_group": "P2_13", "property": "dilute substitutional solute", "of": {"solute": "Ru"}, "method": {"name": "r²SCAN supercell, relaxed in a fixed cell and corrected for its strain", "program": "dft", "known_error": "In pure non-magnetic metals, plain r²SCAN missed 22 measured heats of solution by 0.13 eV on average and up to 0.5, 32 changes of volume by 0.6 Å³ and up to 3.8, with transition metals' the worst, and 18 bindings with a vacancy by 0.07 eV and up to 0.2, and all three heats at saturation were 0.3 to 0.7 eV too high; no compound was checked."}, "notes": ["One atom of Ru took the place of one of Pt or Ge or Sr in a supercell of 48 atoms that repeats every 11.5 Å, and the atoms were relaxed in the fixed cell. Each of three unlike sites was calculated.", "The values leave out spin–orbit coupling."], "values": {"replaces": "Pt", "heat_of_solution_from_its_element_eV": 0.57, "chemical_potential_of_the_replaced_atom_for_that_heat_from_its_element_eV": -1.55, "heat_of_solution_at_saturation_eV": 0.71, "change_of_volume_Å3_per_solute_atom": 0.5}, "structure": {"cell": {"a": 6.627}, "sites": [["Sr", "4a", 0.1176, 0.1176, 0.1176], ["Pt", "4a", 0.8336, 0.8336, 0.8336], ["Ge", "4a", 0.4156, 0.4156, 0.4156]], "relaxed_in": "r²SCAN", "starting_structure": "a calculated one from the Materials Project"}, "ground_state": {"method": "r²SCAN", "program": "dft", "energy_above_hull_meV_per_atom": 0, "magnetic_order": "none"}, "notes_on_the_results": {"notes": ["Its heat of solution on Pt is 0.57 eV, counted from hcp Ru (space group P6_3/mmc). That is for the growth of the host that favours the solute most, with a chemical potential, counted from the element at 0 K, of −1.55 eV for Pt, in equilibrium with solid SrGe from the Materials Project. The heat would be 2.26 eV on Ge and 2.96 eV on Sr, in the growth that favours each. So those differences needn't be site preferences. The Ru prefers the site of Pt to that of Ge by 1.94 eV where the host is grown poorest in Pt, the site of Pt to that of Ge by 1.51 eV where it is poorest in Ge, and the site of Pt to that of Sr by 1.98 eV where it is poorest in Sr. At saturation the heat on Pt is 0.71 eV, with chemical potentials, counted from the elements at 0 K, of −0.08 eV for Ru and −1.48 eV for Pt, in equilibrium with solid SrRuGe from OQMD. That heat depends on how stable solid SrRuGe really is, for which only a predicted structure was used. The higher the heat at saturation, the less dissolves.", "With the Ru on Pt, relaxing moves the nearest atoms: 3 Ge by 0.06 Å inwards. The Ru ends 0.04 Å off the site, and as nearest neighbours has 3 Ge at 2.35 Å. By the cell's stress and the host's bulk modulus, each atom of Ru would swell the crystal by 0.5 Å³, or 2% of a mean atom's volume. The Ru has next to no moment.", "On Ge the Ru would change the volume by +4.0 Å³, has a moment of 0.95 μB, and has 3 Pt at 2.44 Å. On Sr it would change the volume by −18.1 Å³, ends 1.23 Å off the site, has a moment of 0.98 μB, and has 4 Ge at 2.42 to 2.70 Å.", "No site between the atoms was calculated. Each cell was relaxed again after the Ru had been pushed 0.3 Å off its place, so that no symmetry could hold it. That gained no more than 0.02 eV. A lower form may still have been missed. Zero-point motion and the entropy of vibrations are left out."]}, "run_times": {"this_property": ["Choice of a supercell: 2 s on 16 vCPUs (AMD EPYC).", "r²SCAN single point, 3 runs (12 atoms, 500 k-points): 26 to 28 s each on 4 vCPUs (AMD EPYC), summing to 82 s.", "r²SCAN single point, 6 runs (48 atoms): from 57 s (3×3×3 k-mesh, spin-polarised) to 4.8 min (5×5×5 k-mesh, spin-polarised) on 16 vCPUs (AMD EPYC), summing to 13 min.", "r²SCAN relaxation in a fixed cell, 11 runs (48 atoms, 3×3×3 k-mesh): from 42 s (4 steps) to 5.6 min (spin-polarised, 7 steps) on 16 vCPUs (AMD EPYC), summing to 21 min.", "Together these used 9.3 vCPU-hours.", "Its runs, timed or not, include those on the perfect crystal, but not any shared ones behind its elements' energies and its competing phases."]}}